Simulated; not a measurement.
{"material": "amorphous SiO₂/largely crystalline HfO₂ with an oxide layer of 50% Ga and 50% Li", "family": "dipole layers between amorphous silica and largely crystalline hafnia", "design": {"dopant": "Li", "codopant": "Ga", "share": 50}, "added_cations_1e14_per_cm2": {"Ga": 3.63, "Li": 3.63}, "method": "Learned potentials made this structure. NEP89 quenched the two films, and PET-MAD relaxed them, and then, with every mass set to 25 u, melted the middle of the stack at 5000 K, held it at 3200 K for 4.5 ps, cooled it to 1400 K in 9 ps and then to 100 K, and relaxed it. r²SCAN in our DFT code at 500 eV (PAW, Γ point, dipole correction) then relaxed it for up to 12 steps, towards 0.12 eV/Å. Atoms tagged 0 stayed where the potentials put them, and those tagged 2 moved as one body. The undoped stacks' and crystalline oxides' values were calculated beforehand in our DFT code, with the same PAW files. A threshold shift is the vacuum step of a blank, which is the same stack with a layer of HfO₂, less this stack's.", "check_against_measurements": {"summary": "This method missed its check against measured shifts twice. At first, against the stack with no layer, only three of La, Al, Y, Mg and Sc had the right sign, where four were asked. The blank was brought in after that, and Ti, Ta, Sr and three lanthanides were tried, the last with Y standing in for them in the melt. Differences between layers were then 0.32 V off (root mean square), where 0.25 was allowed and predicting no change gives 0.44. Against the blank, ten of the 11 shifts were too negative, and two of the three measured as positive weren't reproduced. The most negative shift was about twice the largest reported for it, and for the four new elements with negative measured shifts, differences were no better than predicting none. So the check supports a large change's direction, and not its size. Most measured doses are unknown, and two values are inferred from abstracts. The other elements, and the gap, thickness and energy, are unchecked.", "properties": {"threshold shift": {"bar": "missed, with differences between layers 0.32 V off, where 0.25 was allowed and predicting no change gives 0.44, and two of three measured positive shifts not reproduced", "least_change_taken_as_resolved": "0.75 V"}}}, "limits": "There is no silicon channel, gate metal or fixed charge, and the layer was put at the interface by hand. The potentials have no explicit long-range electrostatics. PET-MAD's energies favour large dipoles more than r²SCAN's do, so it probably exaggerates differences between layers. The slab's free faces can set its gap. The melt's height is fixed by an assumed volume for each oxide, which the added thickness mostly repeats.", "zero_of_the_shifts": "The blank only adds HfO₂ to HfO₂, which should shift nothing, yet its vacuum step lies 0.26 ± 0.05 V from that of the stack with no layer, for an unknown cause. So the zero of these shifts is unsure by about that much, and those from the blank were mostly more negative than the measured ones.", "cells": 127, "threshold_shift_V": {"mean": -0.603, "standard_error": 0.082}, "added_thickness_angstrom": {"mean": 1.525, "standard_error": 0.024}, "slab_gap_r2SCAN_plus_HSE06_opening_eV": {"mean": 4.856, "standard_error": 0.051}, "energy_per_cation_from_crystalline_oxide_eV": {"mean": -0.223, "standard_error": 0.031}, "single_cells_shifts_V": [0.34, -2.23, -0.93, -1.29, -1.09, 1.34, 0.31, -1.3, -2.38, -1.73, -0.64, -0.09, -0.39, -1.07, -0.5, -0.53, -1.15, -0.65, -1.18, 0.36, 0.39, 0.17, 0.31, -0.43, 0.34, 0.37, -1.0, -0.27, -1.19, 0.3, 0.89, -1.31, -2.12, -0.42, 0.56, -0.77, 0.11, -0.22, -1.49, -0.89, 0.26, -0.07, -1.91, -2.49, -1.14, 0.57, -0.06, 1.82, -1.43, -1.47, -1.21, 0.12, -0.22, 0.4, -1.18, -0.65, -0.68, -1.91, -0.91, -0.92, -1.94, 0.25, 0.14, -0.7, -1.05, -1.44, -2.08, -1.08, -2.63, 1.93, 0.34, -1.94, -0.25, -0.68, -1.72, 0.21, -0.22, -0.29, 0.86, -0.55, -0.2, -0.22, -0.48, -0.58, -1.83, -1.23, 0.59, -1.97, 0.05, 0.96, -1.33, -0.52, -1.25, -0.17, -0.76, -0.1, 0.26, -0.26, -2.4, -2.59, -0.83, 0.8, -1.74, 0.44, -0.66, 0.18, 0.04, -0.36, -0.68, 0.14, -0.79, -0.51, -1.57, -0.84, -1.71, -0.52, -1.32, -0.94, -0.09, -0.13, 0.24, 0.95, -1.93, -0.88, 0.27, -1.01, -1.79], "report": "Means over 127 cells, each ± its standard error. Learned potentials melted, quenched and relaxed them, and r²SCAN relaxed their middles further.\nLeft out: 1 because the gap was under 0.2 eV.\nThreshold shift from the blank: −0.60 ± 0.08 V. Single cells scatter by 0.93 V, with quartiles of −1.22, −0.58 and +0.13 V.\nThat is a dipole of −0.22 ± 0.03 D for each added cation, counted positive where the hafnia's side is positive.\nFrom the stack with no layer, the shift would be −0.34 ± 0.09 V. The check against measurements didn't settle which zero is better.\nFormal ionic charges on the same atoms, with no electronic screening, would give −0.96 ± 0.28 V from the blank.\nIn 4 of the cells, HSE06 at fixed atoms moves the shift by −0.03 ± 0.02 V. That isn't included.\nNo measured shift was compared for Ga.\nNo measured shift was compared for Li.\nGa: effective coordination number 4.0, with Ga–O bonds of 1.86 Å. Of its oxygens, 44% also bind Si and 60% Hf. Its depths have a standard deviation of 1.9 Å.\nLi: effective coordination number 3.1, with Li–O bonds of 1.96 Å. Of its oxygens, 57% also bind Si and 55% Hf. Its depths have a standard deviation of 2.7 Å.\nAgainst the stack with no layer, Si–O–Si bridges change by −2.2 ± 0.2 a cell, and oxygens on just one Si by +4.5 ± 0.4. Against the blank, whose HfO₂ itself opens about two bridges, they change by −0.1 ± 0.2 and +0.4 ± 0.4.\nThickness added to the stack with no layer: +1.52 ± 0.02 Å. The melt was held 1.47 Å taller, by an assumed 20.3 Å³ for each added cation with its oxygen, so this thickness mostly repeats an input.\nGap of the whole slab: 4.86 ± 0.05 eV, against 5.09 in the blank. It is r²SCAN's mean of 3.81 eV, plus the 1.04 eV that HSE06 adds in 4 of the cells.\nIn r²SCAN the highest filled state lies 94% on O, with 35% in the two unmelted outer layers. In r²SCAN the lowest empty state lies 51% on O, 31% on Hf, 9% on Ga, 7% on Si, with 46% in the two unmelted outer layers. A state's shares are as our DFT code divides it among the atoms, and another division would give other shares.\nEnergy to take in a cation from Ga₂O₃ (space group 12, relaxed in r²SCAN in VASP) and Li₂O (space group 225, relaxed in r²SCAN in VASP): −0.22 ± 0.03 eV. It includes what the fast quench leaves in the glass.\nr²SCAN's root mean square force on the melted atoms was 0.19 eV/Å before it relaxed them. The largest force left in a cell has a median of 0.10 eV/Å, and is at most 0.63.", "run_times": ["melt and quench of 2 cells with the learned potential PET-MAD, 64 runs (160 atoms): 3,092 to 6,317 s each on 4 vCPUs (AMD EPYC, Intel Xeon).", "r²SCAN relaxation in our DFT code, 128 runs (160 atoms): 94 to 675 s each on 16 vCPUs (AMD EPYC, Intel Xeon).", "HSE06 single point in our DFT code, 4 runs (160 atoms): 408 to 799 s each on 16 vCPUs (AMD EPYC, Intel Xeon)."]}